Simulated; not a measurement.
{"formula": "BaPtAs2", "space_group": "Cmcm", "property": "optical response and colour of a metal", "method": {"name": "r²SCAN", "program": "dft", "known_error": "In our tests on 21 metals, its reflectance near 633 nm missed the measured one by 4 percentage points in the median, but by 19 to 28 in copper, TiN and AuAl₂, and in an earlier test by 38 in VN."}, "notes": ["The spectrum is that of independent particles, without local fields or spin–orbit coupling. The free electrons' damping isn't calculated, but taken as 0.1 eV. The transitions between bands are smeared by 0.1 eV, and their lifetimes, which would smooth peaks and dips, are left out.", "A reflectance is a flat surface's at normal incidence, and the colour is that of its mirror reflection in daylight. They and ε are means over polarisations. The film is free-standing and has that mean ε, and the sunlight is AM1.5G. The sphere is far smaller than the wavelength, and a value for a range is a mean over photon energy.", "The lowest plasmon is taken as the first energy at which ε₁ rises through zero with an ε₂ under 2, or under 5 if that zero is sharp. The strongest peak of energy loss can lie far higher. Over 8 eV ε₁ often grazes zero, so the plasmon can be many eV wide, and another zero could have counted. Its energy hasn't been tested against measurement."], "values": {"unscreened_plasma_energy_of_free_electrons_eV": 3.92, "least_unscreened_plasma_energy_over_polarisations_eV": 2.31, "polarisation_of_plasmon_and_onset": "along c", "lowest_plasmon_eV": 12.39, "interband_onset_eV": null, "reflectance_percent": {"450 nm": 37, "550 nm": 43, "633 nm": 48, "650 nm": 49}, "permittivity_at_633_nm": {"ε1": 0.63, "ε2": 12}, "interband_ε2": {"0.5 eV": 46, "0.75 eV": 31, "1 eV": 24, "1.25 eV": 16, "1.5 eV": 13, "2 eV": 12, "3 eV": 9.2, "5 eV": 7.8}, "colour_CIELAB": {"L*": 72, "a*": 3, "b*": 7, "C*": 8}, "sunlight_absorbed_by_an_opaque_piece_percent": 48, "daylight_through_a_10_nm_film_percent": 38, "width_of_hyperbolic_range_eV": 0.0, "absorption_of_a_small_sphere_in_water_um2_per_um3": {"400 to 700 nm": 21, "700 to 1350 nm": 7.0}, "mean_interband_ε2_from_800_to_2500_nm": 24}, "structure": {"cell": {"a": 4.708, "b": 17.192, "c": 4.647}, "sites": [["Ba", "4c", 0, 0.1049, 0.25], ["Pt", "4c", 0, 0.3114, 0.25], ["As", "4c", 0, 0.4612, 0.25], ["As", "4c", 0, 0.7495, 0.25]], "relaxed_in": "r²SCAN", "starting_structure": "a calculated one from the Materials Project"}, "ground_state": {"method": "r²SCAN", "program": "dft", "energy_above_hull_meV_per_atom": 27, "magnetic_order": "none"}, "notes_on_the_results": {"notes": ["The free electrons' plasma energy is 3.92 eV (4.3 along a, 2.3 along b and 4.7 along c). The plasmon is given for light polarised along c, where the crystal conducts best. That polarisation's ε₁ first rises through zero at 2.59 eV, but with an ε₂ of 9.1 that is too damped to count as a plasmon. The lowest zero that is sharp, or has little loss, is the plasmon at 12.39 eV.", "For light polarised along c, the ε₂ of the transitions between bands is already over 1 at 0.3 eV, the lowest energy that is looked at, so no onset is given. A clear window, in which it stays under 1 just above the plasmon, is looked for only where the plasmon lies under 5 eV.", "At 633 nm, by axis, ε is −2.4 + 7.2i along a, 8.9 + 16i along b and −4.6 + 14i along c. Depending on the polarisation, it reflects 46% along a, 44% along b and 55% along c, a contrast of 11 points.", "The absorption of a small sphere of it in water has no strong, clear peak between 0.5 and 5 eV, but rises to 51 μm² per μm³ by 5 eV. The sphere's plasmon needs ε₁ near −3.5 and a small ε₂.", "From 0.67 eV to 2.59 eV, ε₁ is negative for one polarisation and positive for another, and that is the widest of several such stretches. But to count as hyperbolic it has to be larger in size than ε₂ in both, and no such range is 0.05 eV wide. Within that stretch it comes nearest at 1.16 eV, where ε is −16 + 17i along a, 11 + 12i along b and −24 + 27i along c."]}, "run_times": {"this_property": ["r²SCAN single point with independent-particle optics (8 atoms, 336 k-points, 73 empty bands): 43 min on 4 vCPUs (AMD EPYC)."]}}